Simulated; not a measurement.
{"formula": "InSe", "space_group": "P6_3/mmc", "property": "thermal expansion", "method": {"name": "the quasi-harmonic approximation to first order (Grüneisen's relation), by finite displacements in r²SCAN+rVV10", "program": "The DFT code for the forces and stresses, with our own scripts for the phonons and their sums", "known_error": "In our test of r²SCAN+rVV10 on four simple layered crystals whose results were settled, none of them a halide, a metal or a magnet, the mean coefficient was up to 15% from the measured one, and an axis's up to a third."}, "notes": ["Wavevectors q are in the reciprocal axes of the conventional cell."], "caution": "The crystal's structure or ground state is in some doubt; see the notes after the results.", "values": {"mean_linear_expansion_at_300_K_1e-6_per_K": null}, "structure": {"cell": {"a": 4.017, "c": 16.931}, "sites": [["In", "4f", "1/3", "2/3", 0.1677], ["Se", "4f", "1/3", "2/3", 0.5928]], "relaxed_in": "r²SCAN+rVV10", "starting_structure": "a calculated one from the Materials Project"}, "ground_state": {"method": "r²SCAN+rVV10", "program": "dft", "energy_above_hull_meV_per_atom": 0, "magnetic_order": "none"}, "notes_on_the_results": {"notes": ["The expansion isn't settled, since its modes vary too much over the zone: a set of wavevectors and a finer one give mean linear coefficients of 10.6 and 9.8 × 10⁻⁶/K, and differ by up to 3.9 along an axis. The numbers that follow may be far off, and aren't counted as results. The phonons are frozen waves at the 4 distinct wavevectors of a superlattice 16.1 Å across, in supercells of up to 32 atoms, with the crystal pulled and pushed by up to 0.8%. The modes that bend and part the layers lie in a small part of the zone, so our own scripts interpolate the force constants to a dense mesh, leaving out the long-range field of any polar mode. A superlattice 8.0 Å across was passed over, since it differs too much from the next. As a check, a set that samples the zone more coarsely (the 3 distinct wavevectors of a superlattice 12.0 Å across, in supercells of up to 24 atoms) gives a mean coefficient of 10.6 × 10⁻⁶/K and a mean Grüneisen parameter of 0.60. Along an axis the two sets' coefficients differ by up to 3.9 × 10⁻⁶/K.", "At 300 K the mean linear coefficient is 9.8 × 10⁻⁶/K: 8.7 across c and 12.0 along c. The mean coefficient is 7.3 at 100 K, 9.3 at 200 K, 10.0 at 400 K, 10.1 at 500 K, 10.2 at 700 K, 10.2 at 1000 K and 10.2 at 1300 K, and averages 10.1 from 300 to 1000 K. The modes and the stiffness are kept as at 0 K, so above 300 K a real crystal's coefficient usually rises further than these do.", "At 300 K the coefficient is the mean Grüneisen parameter, 0.55, times the heat capacity, 1.34 J/(K cm³), over three times the bulk modulus, 25.2 GPa by Reuss's bound, all at the volume that zero-point motion gives at 0 K. The first two multiply to the thermal pressure coefficient, by which the pressure rises at fixed volume: 0.74 MPa/K. The full quasi-harmonic approximation, which lets the crystal soften as it swells, gives 10.6 × 10⁻⁶/K, and in insulators tends to overshoot. Here the full approximation takes each frequency as a straight line in the strain. In our test on seven cubic crystals, a fifth to a third of its rise over the first-order value came from that simplification.", "The lowest third of the modes, at 53 cm⁻¹ on average and with 65% of their kinetic energy on In, have a Grüneisen parameter of 0.49, and add 3.0 × 10⁻⁶/K to the mean coefficient. For the middle third (139 cm⁻¹, 60% on Se) those are 0.58 and 3.4, and for the highest (200 cm⁻¹, 56% on Se) 0.60 and 3.4. In the coarser set of wavevectors the parameters differ from these by up to 0.12, and the frequencies by up to 2%. Modes with a negative Grüneisen parameter cancel 3% of what the rest adds. In the coarser set that share is 3%.", "If the cell were held, the thermal pressure would grow by 0.95 across c and 0.61 along c, in MPa/K. The compliances that turn that into strain, at the volume of 0 K, are S₁₁ + S₁₂ = 11.8, S₁₃ = −4.10 and S₃₃ = 32.4 per TPa.", "Zero-point motion changes the static crystal's volume by +0.30%, and warming to 300 K by a further +0.67%, which makes 29.86 Å³ per atom. That takes the bulk modulus from the static crystal's 25.8 GPa to 23.5. The heat capacity at 300 K is 24.0 J/(K·mol of atoms) at constant volume, and 24.1 at constant pressure.", "The calculated modes' frequencies follow, in cm⁻¹ at the volume of 0 K, with each one's Grüneisen parameter under an even pressure in brackets. At Γ: 2 × 17 (6.27), 33 (8.16), 2 × 37 (−0.52), 2 × 41 (0.51), 107 (0.65), 114 (1.52), 2 × 172 (0.55), 2 × 173 (0.59), 2 × 176 (0.55), 2 × 176 (0.59), 191 (0.36), 201 (0.55), 2 × 228 (0.53). At q = (1/4, 0, 0): 35 (1.16), 37 (2.07), 38 (−0.35), 41 (0.78), 55 (−0.38), 57 (0.05), 60 (0.01), 65 (1.12), 78 (−0.08), 82 (0.59), 112 (0.87), 113 (0.93), 169 (0.75), 171 (0.84), 173 (0.59), 174 (0.69), 177 (0.59), 178 (0.68), 198 (0.42), 201 (0.43), 203 (0.57), 206 (0.57), 224 (0.51), 225 (0.54). At M: 47 (−0.37), 47 (−0.64), 49 (0.09), 50 (0.42), 58 (0.27), 63 (1.21), 63 (−0.52), 64 (−0.23), 93 (0.07), 96 (0.46), 129 (0.39), 132 (0.63), 174 (0.63), 176 (0.76), 178 (0.63), 180 (0.75), 187 (0.59), 189 (0.72), 192 (0.73), 192 (0.57), 192 (0.64), 195 (0.72), 227 (0.56), 228 (0.60). At q = (1/4, 1/4, 0): 44 (−0.48), 47 (0.30), 51 (0.04), 57 (1.35), 71 (0.00), 72 (0.33), 81 (−0.07), 82 (0.09), 89 (−0.06), 92 (0.41), 122 (0.46), 124 (0.68), 175 (0.72), 177 (0.86), 181 (0.65), 184 (0.79), 186 (0.65), 188 (0.78), 192 (0.53), 193 (0.53), 195 (0.69), 196 (0.66), 223 (0.57), 224 (0.60).", "In DFT the crystal has no imaginary mode at the wavevectors that were calculated for these numbers, at the volume that it has at rest. It is stable throughout the zone in the learned potentials PET-OMAD, PET-MAD and PET-OMat, on structures that the potentials relaxed and DFT didn't. Left out are defects, melting and other changes of phase, and any anharmonicity beyond the modes' shift with strain.", "A separate calculation of its harmonic spectrum, by frozen waves, found no imaginary mode at its own wavevectors.", "The remaining notes are on the crystal's structure and ground state.", "At its size, the gap in r²SCAN+rVV10 is typically 20 to 40% too narrow, by our tests, and can be under half the real one."]}, "run_times": {"this_property": ["The learned potential PET-OMAD, relaxation, and quasi-harmonic phonons in supercells (8-atom unit cell): 95 s on 4 vCPUs (Intel Xeon).", "The learned potential PET-MAD, relaxation, and quasi-harmonic phonons in supercells (8-atom unit cell): 3.3 min on 4 vCPUs (AMD EPYC).", "The learned potential PET-OMat, relaxation, and quasi-harmonic phonons in supercells (8-atom unit cell): 3.0 min on 4 vCPUs (AMD EPYC).", "r²SCAN+rVV10 single point, 14 runs (8 atoms, 300 k-points): 12 to 16 s each on 4 vCPUs (AMD EPYC), summing to 3.2 min.", "r²SCAN+rVV10 single point, 104 runs: from 16 s (8 atoms, 240 k-points) to 1.8 min (32 atoms, 64 k-points) on 16 vCPUs (AMD EPYC), summing to 94 min.", "Together these used 26 vCPU-hours."]}}